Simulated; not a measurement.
{"formula": "Ti3Nb2Mo", "space_group": "P2_1/m", "property": "optical response and colour of a metal", "method": {"name": "r²SCAN", "program": "dft", "known_error": "In our tests on 21 metals, its reflectance near 633 nm missed the measured one by 4 percentage points in the median, but by 19 to 28 in copper, TiN and AuAl₂, and in an earlier test by 38 in VN."}, "notes": ["The spectrum is that of independent particles, without local fields or spin–orbit coupling. The free electrons' damping isn't calculated, but taken as 0.1 eV. The transitions between bands are smeared by 0.1 eV, and their lifetimes, which would smooth peaks and dips, are left out.", "A reflectance is a flat surface's at normal incidence, and the colour is that of its mirror reflection in daylight. They and ε are means over polarisations. The film is free-standing and has that mean ε, and the sunlight is AM1.5G. The sphere is far smaller than the wavelength, and a value for a range is a mean over photon energy. The dip is the lowest clear local minimum from 390 to 750 nm, and its place is only rough.", "The lowest plasmon is taken as the first energy at which ε₁ rises through zero with an ε₂ under 2, or under 5 if that zero is sharp. The strongest peak of energy loss can lie far higher. Over 8 eV ε₁ often grazes zero, so the plasmon can be many eV wide, and another zero could have counted. Its energy hasn't been tested against measurement."], "values": {"unscreened_plasma_energy_of_free_electrons_eV": 3.59, "least_unscreened_plasma_energy_over_polarisations_eV": 3.21, "polarisation_of_plasmon_and_onset": "in the direction in which the crystal conducts best", "lowest_plasmon_eV": 10.19, "interband_onset_eV": null, "reflectance_percent": {"450 nm": 52, "550 nm": 52, "633 nm": 59, "650 nm": 60}, "permittivity_at_633_nm": {"ε1": -5.2, "ε2": 18}, "dip_in_reflectance": {"wavelength_nm": 390, "reflectance_percent": 51}, "interband_ε2": {"0.5 eV": 154, "0.75 eV": 88, "1 eV": 59, "1.25 eV": 42, "1.5 eV": 28, "2 eV": 18, "3 eV": 19, "5 eV": 11}, "plasmonic_quality_−ε1/ε2_at_633_nm": 0.29, "colour_CIELAB": {"L*": 78, "a*": 4, "b*": 1, "C*": 4}, "sunlight_absorbed_by_an_opaque_piece_percent": 34, "daylight_through_a_10_nm_film_percent": 24, "width_of_hyperbolic_range_eV": 0.0, "absorption_of_a_small_sphere_in_water_um2_per_um3": {"400 to 700 nm": 13, "700 to 1350 nm": 3.7}, "mean_interband_ε2_from_800_to_2500_nm": 66}, "structure": {"cell": {"a": 5.661, "b": 4.537, "c": 7.935, "beta": 90.02}, "sites": [["Ti", "2e", 0.0052, 0.25, 0.2723], ["Ti", "2e", 0.3177, 0.25, 0.5741], ["Ti", "2e", 0.5126, 0.25, 0.2408], ["Nb", "2e", 0.1812, 0.25, 0.9181], ["Nb", "2e", 0.6799, 0.25, 0.9039], ["Mo", "2e", 0.8198, 0.25, 0.5837]], "relaxed_in": "r²SCAN", "starting_structure": "a calculated one from the Alexandria database"}, "ground_state": {"method": "r²SCAN", "program": "dft", "energy_above_hull_meV_per_atom": 23, "magnetic_order": "none"}, "notes_on_the_results": {"notes": ["The free electrons' plasma energy is 3.59 eV (4.1 at 6° from a, 3.4 along b and 3.2 nearly perpendicular to the ab plane). The plasmon is given for light polarised in the direction in which the crystal conducts best. That polarisation's ε₁ first rises through zero at 2.45 eV, but with an ε₂ of 17 that is too damped to count as a plasmon. The lowest zero that is sharp, or has little loss, is the plasmon at 10.19 eV.", "For light polarised in the direction in which the crystal conducts best, the ε₂ of the transitions between bands is already over 1 at 0.3 eV, the lowest energy that is looked at, so no onset is given. A clear window, in which it stays under 1 just above the plasmon, is looked for only where the plasmon lies under 5 eV.", "At 633 nm, depending on the polarisation, the reflectance runs from 57 to 60%, a contrast of 4 points by the unrounded values.", "The absorption of a small sphere of it in water has no strong, clear peak between 0.5 and 5 eV, but rises to 35 μm² per μm³ by 5 eV. The sphere's plasmon needs ε₁ near −3.5 and a small ε₂.", "From 3.48 eV to 3.79 eV, ε₁ is negative for one polarisation and positive for another, and that is the widest of several such stretches. But to count as hyperbolic it has to be larger in size than ε₂ in both, and no such range is 0.05 eV wide. Within that stretch it comes nearest at 3.65 eV, where ε is −1.6 + 20i at 12° from a and 1.7 + 21i at 12° from c."]}, "run_times": {"this_property": ["r²SCAN single point with independent-particle optics (12 atoms, 280 k-points, 140-point k-mesh for the optics, 199 bands, k·p interpolation between the k-points): 40 s on 16 vCPUs (AMD EPYC)."]}}